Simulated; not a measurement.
{"formula": "Ti6IrZn5", "space_group": "Cmmm", "property": "Mössbauer parameters", "of": {"nucleus": "193Ir"}, "method": {"name": "r²SCAN", "program": "dft", "known_error": "These runs use's own PAW data, which differ from the ground state's."}, "notes": ["Spin–orbit coupling is left out, which can move the gradients at and beside Ir. In our tests it moved some heavy elements' by next to nothing, and Bi's in Bi₂Se₃ by over half.", "Where the asymmetry is near 1, the signs and Vzz's axis say little."], "values": {"sites": {"Ir": {"isomer_shift_mm_per_s": 2.1, "quadrupole_splitting_mm_per_s": 0.88, "Vzz_1e21_V_per_m2": 5.12, "asymmetry": 0.87, "Vzz_axis": "along b"}}}, "structure": {"cell": {"a": 4.385, "b": 13.172, "c": 6.278}, "sites": [["Ti", "4k", 0, 0, 0.2508], ["Ti", "8n", 0, 0.3349, 0.248], ["Ir", "2b", 0.5, 0, 0], ["Zn", "2c", 0.5, 0, 0.5], ["Zn", "4i", 0, 0.1671, 0], ["Zn", "4j", 0, 0.1698, 0.5]], "relaxed_in": "r²SCAN", "starting_structure": "a calculated one from the Alexandria database"}, "ground_state": {"method": "r²SCAN", "program": "dft", "energy_above_hull_meV_per_atom": 44, "magnetic_order": "none"}, "notes_on_the_results": {"notes": ["The parameters are for atoms at rest. Velocities are for the γ ray of 73 keV. The splitting has the sign of eQVzz, for the ground level's tabulated quadrupole moment Q of +751 mb (Stone, IAEA, INDC(NDS)-0833, 2021).", "By Löwdin's projections in the DFT code, Ir's d orbitals hold 7.99 electrons, and dxy + dx²−y² − (dxz + dyz)/2 − dz² is +0.02, with z along the axis of Vzz. These counts move charge from anions to cations, so they compare only between sites with like neighbours, and to about 0.03 electron. A positive imbalance makes Vzz more positive, but uneven p orbitals, which aren't counted, often outweigh it.", "The isomer shift is against Ir metal, from the density at the nucleus by a straight line that is fitted to the measured shifts of 7 sites. So few sites make the known error itself unsure, and five of them are complex ions, which we calculated in salts of our own choice."]}, "run_times": {"this_property": ["r²SCAN single point with electric field gradients (12 atoms, 1,050 k-points): 81 s on 4 vCPUs (Intel Xeon).", "r²SCAN single point with electric field gradients on a coarser k-mesh as a check (12 atoms, 480 k-points): 34 s on 4 vCPUs (Intel Xeon).", "r²SCAN single point (12 atoms, 480 k-points): 42 s on 4 vCPUs (AMD EPYC).", "Together these used 10 vCPU-minutes."]}}